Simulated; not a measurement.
{"material": "amorphous SiO₂/largely crystalline HfO₂ with an oxide layer of 75% Ge and 25% Sr", "family": "dipole layers between amorphous silica and largely crystalline hafnia", "design": {"dopant": "Ge", "codopant": "Sr", "share": 25}, "added_cations_1e14_per_cm2": {"Ge": 5.44, "Sr": 1.81}, "method": "Learned potentials made this structure. NEP89 quenched the two films, and PET-MAD relaxed them, and then, with every mass set to 25 u, melted the middle of the stack at 5000 K, held it at 3200 K for 4.5 ps, cooled it to 1400 K in 9 ps and then to 100 K, and relaxed it. r²SCAN at 500 eV (PAW, Γ point, dipole correction) then relaxed it for up to 12 steps, towards 0.12 eV/Å. Atoms tagged 0 stayed where the potentials put them, and those tagged 2 moved as one body. The undoped stacks' and crystalline oxides' values were calculated beforehand in the DFT code, with the same PAW files. A threshold shift is the vacuum step of a blank, which is the same stack with a layer of HfO₂, less this stack's.", "check_against_measurements": "This method missed its check: for six elements, differences between mean shifts were 0.32 V off, where 0.25 was allowed and predicting no change gives 0.44. That supports a large change's direction, and not its size. The other quantities are unchecked. No measured shift was compared for Ge. Measured with Sr alone, in other stacks: the most negative of five caps of unknown dose (Kirsch et al., Applied Physics Letters, 2008), whose shifts were 0.25 to 0.6 V in size (Sivasubramani et al., VLSI Symposium 2007).", "limits": "There is no silicon channel, gate metal or fixed charge, and the layer was put at the interface by hand. The potentials have no explicit long-range electrostatics. PET-MAD's energies favour large dipoles more than r²SCAN's do, so it probably exaggerates differences between layers. The slab's free faces can set its gap. The melt's height is fixed by an assumed volume for each oxide, which the added thickness mostly repeats.", "note": "This is one small glass. Its step scatters from glass to glass by 0.6 to 1.2 V, depending on the layer, so only the mean of many is a prediction. A state's shares are as the DFT code divides it among the atoms, and another division would give other shares.", "zero_of_the_shifts": "The blank only adds HfO₂ to HfO₂, which should shift nothing, yet its vacuum step lies 0.26 ± 0.05 V from that of the stack with no layer, for an unknown cause. So the zero of these shifts is unsure by about that much, and those from the blank were mostly more negative than the measured ones.", "threshold_shift_of_all_cells_V": {"mean": -0.5, "standard_error": 0.07, "cells": 128, "mean_from_the_stack_with_no_layer": -0.235}, "r2SCAN": {"vacuum_step_hafnia_less_silica_eV": -0.812, "slab_gap_eV": 3.743, "highest_filled_state_shares": {"Si": 0.04, "O": 0.95, "Hf": 0.0, "Ge": 0.0, "Sr": 0.01}, "lowest_empty_state_shares": {"Si": 0.03, "O": 0.6, "Hf": 0.18, "Ge": 0.18, "Sr": 0.01}, "threshold_shift_V": -1.105, "largest_force_left_eV_per_angstrom": 0.102, "dopants": {"Ge": {"effective_coordination_number": 3.96, "oxygen_bond_angstrom": 1.755, "share_of_its_oxygens_on_Si": 0.24, "share_of_its_oxygens_on_Hf": 0.67}, "Sr": {"effective_coordination_number": 5.45, "oxygen_bond_angstrom": 2.506, "share_of_its_oxygens_on_Si": 0.93, "share_of_its_oxygens_on_Hf": 0.13}}, "Si_O_Si_bridges": 43, "oxygens_on_one_Si": 10, "O_O_bonds": 0}, "structure_from_the_learned_potentials": {"cell_angstrom": [10.5, 10.5, 29.0], "elements": "Si Si O O Si O Si O O O O O Si O O O Si O O O O Si O O Si O O O O O Si O O O O O O Si O O Si O O O Si O O O O O O Si O Si O O O Si O Si Si O Si Si Si Si Si O Si O Si O O O O Hf O Hf O O Hf O O Hf Hf Hf O Hf Hf O Hf O O O O O O O O Hf Hf O O O Hf Hf O Hf O O O O O Hf O O Hf Hf O O O Hf O O O O O Hf O O O Hf Hf O O O O Hf Hf Hf O O O O O O O O O Ge O O Ge O Ge O Ge Ge Ge O O Sr Sr O O O", "tags": "1110110010101001010011110011100110001110111001110010000001111010000001102221222211111211211112222121222122122211211222111121112111222122112121211111111111111111111111", "positions_angstrom": [[1.255, 8.701, 13.338], [10.305, 5.007, 11.088], [9.67, 7.749, 9.897], [8.092, 8.083, 7.72], [0.21, 2.915, 9.034], [0.328, 4.363, 17.296], [3.524, 4.917, 7.745], [3.116, 3.634, 6.801], [1.899, 8.116, 9.461], [4.098, 6.416, 5.253], [4.242, 3.514, 11.659], [0.769, 2.7, 5.824], [0.731, 7.765, 10.515], [2.774, 8.664, 6.223], [2.64, 6.227, 7.386], [7.765, 1.626, 9.706], [5.498, 5.743, 5.886], [0.193, 4.423, 9.622], [1.29, 6.825, 5.298], [4.812, 10.078, 5.817], [4.351, 6.028, 11.143], [4.646, 4.584, 10.518], [0.764, 6.29, 11.234], [2.938, 10.048, 10.824], [6.309, 0.128, 6.012], [5.06, 5.32, 7.392], [5.042, 8.07, 12.516], [6.627, 2.073, 12.11], [3.558, 4.433, 9.302], [6.863, 2.955, 7.455], [2.055, 2.389, 6.78], [5.208, 1.998, 9.216], [2.515, 7.659, 13.44], [10.346, 6.828, 7.639], [1.585, 2.335, 8.339], [8.13, 5.674, 8.733], [1.937, 10.068, 13.828], [0.046, 2.266, 11.981], [7.55, 10.089, 11.498], [6.619, 6.899, 5.83], [2.535, 1.026, 13.675], [0.348, 1.992, 10.373], [4.584, 8.223, 9.784], [3.594, 10.123, 8.252], [2.75, 7.057, 5.992], [8.7, 5.38, 11.219], [6.242, 4.504, 10.192], [9.109, 1.603, 12.149], [6.418, 1.572, 5.252], [9.166, 7.465, 5.398], [1.318, 1.824, 12.894], [3.431, 10.082, 6.646], [10.021, 4.987, 5.887], [7.791, 7.989, 6.112], [2.642, 0.963, 6.282], [6.151, 4.342, 5.278], [6.517, 0.387, 7.597], [4.118, 7.662, 13.843], [0.638, 8.762, 11.791], [3.236, 9.145, 9.596], [7.729, 1.136, 11.294], [9.66, 3.036, 7.808], [7.424, 5.582, 10.211], [9.029, 7.041, 8.559], [10.364, 6.546, 6.028], [6.956, 3.012, 5.822], [6.589, 1.735, 8.482], [8.534, 3.008, 5.425], [9.867, 3.431, 6.233], [3.041, 1.491, 15.167], [5.164, 7.416, 11.047], [7.341, 9.453, 5.559], [5.942, 7.399, 23.742], [8.334, 9.148, 21.734], [3.134, 0.398, 23.689], [2.054, 2.304, 19.915], [5.613, 2.149, 21.93], [9.751, 0.395, 22.22], [5.941, 0.399, 23.742], [3.084, 9.15, 21.732], [8.413, 8.711, 19.587], [6.888, 1.059, 19.476], [1.608, 4.318, 19.826], [8.554, 2.193, 19.531], [10.414, 5.386, 19.082], [7.085, 9.148, 23.319], [9.715, 7.308, 20.024], [6.684, 5.575, 18.551], [4.5, 7.399, 22.215], [4.686, 9.461, 17.749], [9.14, 8.535, 15.842], [6.908, 3.66, 19.242], [4.569, 6.19, 14.346], [5.613, 5.648, 21.93], [3.084, 2.15, 21.732], [0.692, 0.395, 23.745], [3.084, 5.652, 21.733], [1.774, 0.203, 19.733], [8.382, 3.899, 23.694], [8.491, 5.068, 16.0], [1.837, 5.646, 23.32], [5.941, 3.9, 23.743], [0.362, 9.147, 21.932], [9.365, 9.226, 17.866], [7.087, 5.648, 23.32], [1.837, 2.146, 23.32], [8.658, 5.57, 17.938], [7.086, 2.147, 23.32], [0.692, 3.896, 23.748], [3.132, 3.898, 23.688], [10.391, 8.45, 14.148], [6.532, 5.218, 16.504], [8.334, 2.15, 21.735], [0.262, 0.218, 18.382], [8.791, 1.524, 17.635], [3.134, 7.399, 23.691], [9.749, 7.396, 22.22], [4.501, 3.899, 22.216], [2.656, 2.376, 18.047], [9.46, 4.0, 20.14], [4.199, 3.714, 20.104], [3.246, 5.608, 19.653], [0.362, 5.646, 21.933], [4.447, 8.77, 14.969], [6.962, 7.433, 19.233], [3.06, 6.858, 16.461], [0.361, 2.147, 21.935], [5.383, 2.228, 19.113], [5.118, 2.624, 17.164], [0.218, 2.093, 19.143], [0.693, 7.396, 23.745], [1.838, 9.145, 23.319], [9.75, 3.896, 22.221], [1.662, 6.568, 18.771], [8.383, 7.399, 23.694], [8.383, 0.397, 23.692], [2.776, 4.052, 15.964], [3.433, 9.407, 19.328], [4.501, 0.4, 22.217], [4.277, 5.325, 16.101], [5.612, 9.149, 21.929], [9.434, 0.162, 20.022], [8.334, 5.65, 21.735], [3.97, 7.511, 20.045], [5.782, 0.521, 15.556], [8.829, 3.185, 15.299], [0.097, 7.262, 16.614], [5.207, 3.081, 14.418], [6.757, 7.004, 10.746], [1.568, 3.163, 16.892], [8.571, 6.675, 14.961], [3.89, 1.188, 12.762], [9.33, 1.654, 15.978], [0.056, 3.885, 12.202], [1.668, 7.509, 17.237], [0.627, 1.683, 16.413], [5.116, 2.454, 12.774], [5.541, 9.39, 16.205], [4.713, 1.881, 15.66], [7.109, 8.646, 16.177], [1.849, 9.16, 17.867], [8.486, 8.236, 12.356], [3.185, 1.699, 10.168], [4.286, 0.638, 20.018], [9.202, 0.057, 15.32], [4.652, 5.514, 18.184]]}, "structure_after_r2SCAN": {"cell_angstrom": [10.5, 10.5, 29.0], "elements": "Si Si O O Si O Si O O O O O Si O O O Si O O O O Si O O Si O O O O O Si O O O O O O Si O O Si O O O Si O O O O O O Si O Si O O O Si O Si Si O Si Si Si Si Si O Si O Si O O O O Hf O Hf O O Hf O O Hf Hf Hf O Hf Hf O Hf O O O O O O O O Hf Hf O O O Hf Hf O Hf O O O O O Hf O O Hf Hf O O O Hf O O O O O Hf O O O Hf Hf O O O O Hf Hf Hf O O O O O O O O O Ge O O Ge O Ge O Ge Ge Ge O O Sr Sr O O O", "tags": "1110110010101001010011110011100110001110111001110010000001111010000001102221222211111211211112222121222122122211211222111121112111222122112121211111111111111111111111", "positions_angstrom": [[1.149, 8.738, 13.274], [10.284, 5.015, 11.081], [9.649, 7.747, 9.886], [8.092, 8.083, 7.72], [0.209, 2.928, 9.023], [-0.034, 4.48, 17.016], [3.524, 4.917, 7.745], [3.116, 3.634, 6.801], [1.876, 8.106, 9.45], [4.098, 6.416, 5.253], [4.208, 3.5, 11.623], [0.769, 2.7, 5.824], [0.703, 7.775, 10.505], [2.774, 8.664, 6.223], [2.64, 6.227, 7.386], [7.752, 1.628, 9.696], [5.498, 5.743, 5.886], [0.203, 4.434, 9.62], [1.29, 6.825, 5.298], [4.812, 10.078, 5.817], [4.339, 6.027, 11.095], [4.632, 4.571, 10.499], [0.73, 6.307, 11.244], [2.919, 10.022, 10.808], [6.309, 0.128, 6.012], [5.06, 5.32, 7.392], [4.979, 8.114, 12.423], [6.587, 2.062, 12.093], [3.542, 4.42, 9.287], [6.863, 2.955, 7.455], [2.055, 2.389, 6.78], [5.201, 2.003, 9.204], [2.417, 7.712, 13.264], [10.346, 6.828, 7.639], [1.585, 2.335, 8.339], [8.13, 5.674, 8.733], [1.821, 10.094, 13.785], [-0.009, 2.261, 11.936], [7.489, 10.077, 11.464], [6.619, 6.899, 5.83], [2.465, 1.021, 13.605], [0.288, 1.986, 10.336], [4.566, 8.204, 9.707], [3.594, 10.123, 8.252], [2.75, 7.057, 5.992], [8.678, 5.389, 11.205], [6.233, 4.491, 10.191], [9.065, 1.587, 12.125], [6.418, 1.572, 5.252], [9.166, 7.465, 5.398], [1.294, 1.83, 12.787], [3.431, 10.082, 6.646], [10.021, 4.987, 5.887], [7.791, 7.989, 6.112], [2.642, 0.963, 6.282], [6.151, 4.342, 5.278], [6.517, 0.387, 7.597], [4.002, 7.717, 13.71], [0.539, 8.817, 11.73], [3.218, 9.128, 9.575], [7.683, 1.12, 11.279], [9.66, 3.036, 7.808], [7.402, 5.579, 10.194], [9.029, 7.041, 8.559], [10.364, 6.546, 6.028], [6.956, 3.012, 5.822], [6.589, 1.735, 8.482], [8.534, 3.008, 5.425], [9.867, 3.431, 6.233], [2.892, 1.522, 15.094], [5.139, 7.42, 10.985], [7.341, 9.453, 5.559], [5.532, 7.549, 23.476], [7.925, 9.298, 21.469], [2.725, 0.548, 23.424], [1.651, 2.462, 19.655], [5.203, 2.299, 21.665], [9.342, 0.545, 21.954], [5.532, 0.549, 23.476], [2.675, 9.3, 21.467], [8.026, 8.868, 19.33], [6.549, 1.168, 19.229], [1.236, 4.464, 19.567], [8.201, 2.336, 19.258], [10.052, 5.542, 18.808], [6.676, 9.298, 23.054], [9.326, 7.463, 19.765], [6.357, 5.691, 18.308], [4.09, 7.549, 21.95], [4.366, 9.558, 17.585], [8.853, 8.629, 15.689], [6.552, 3.791, 19.052], [4.412, 6.236, 14.192], [5.203, 5.798, 21.664], [2.674, 2.3, 21.467], [0.283, 0.546, 23.48], [2.674, 5.802, 21.467], [1.394, 0.341, 19.474], [7.973, 4.05, 23.428], [8.183, 5.185, 15.746], [1.428, 5.796, 23.054], [5.532, 4.05, 23.478], [-0.047, 9.297, 21.666], [9.067, 9.358, 17.647], [6.677, 5.798, 23.055], [1.428, 2.296, 23.054], [8.301, 5.676, 17.681], [6.677, 2.298, 23.055], [0.282, 4.047, 23.482], [2.723, 4.049, 23.423], [10.3, 8.48, 14.101], [6.225, 5.3, 16.273], [7.924, 2.3, 21.47], [-0.084, 0.361, 18.124], [8.416, 1.648, 17.35], [2.724, 7.549, 23.426], [9.34, 7.546, 21.955], [4.091, 4.05, 21.95], [2.266, 2.5, 17.798], [9.101, 4.156, 19.864], [3.819, 3.864, 19.861], [2.887, 5.742, 19.408], [-0.048, 5.797, 21.668], [4.281, 8.843, 14.826], [6.61, 7.548, 18.998], [2.685, 6.916, 16.167], [-0.048, 2.297, 21.67], [5.044, 2.352, 18.974], [4.786, 2.804, 17.038], [-0.163, 2.24, 18.852], [0.284, 7.546, 23.479], [1.429, 9.295, 23.054], [9.34, 4.046, 21.955], [1.327, 6.7, 18.532], [7.973, 7.549, 23.429], [7.974, 0.547, 23.427], [2.435, 4.132, 15.672], [3.042, 9.536, 19.101], [4.092, 0.55, 21.952], [3.958, 5.377, 15.905], [5.202, 9.3, 21.664], [9.07, 0.322, 19.761], [7.924, 5.801, 21.47], [3.589, 7.646, 19.794], [5.632, 0.602, 15.516], [8.485, 3.29, 15.034], [-0.288, 7.296, 16.515], [5.08, 3.116, 14.34], [6.732, 7.003, 10.7], [1.212, 3.286, 16.613], [8.258, 6.81, 14.697], [3.846, 1.153, 12.722], [8.977, 1.752, 15.702], [-0.004, 3.876, 12.182], [1.338, 7.606, 16.988], [0.278, 1.804, 16.116], [5.063, 2.428, 12.731], [5.303, 9.461, 16.107], [4.538, 1.941, 15.578], [6.848, 8.684, 16.138], [1.52, 9.27, 17.581], [8.419, 8.189, 12.319], [3.169, 1.674, 10.16], [3.9, 0.772, 19.778], [8.894, 0.122, 15.09], [4.31, 5.649, 17.943]]}, "run_times": ["melt and quench of 2 cells with the learned potential PET-MAD, 64 runs (166 atoms): 2,012 to 7,295 s each on 4 vCPUs (AMD EPYC, Intel Xeon).", "r²SCAN relaxation, 128 runs (166 atoms): 103 to 1,021 s each on 16 vCPUs (AMD EPYC, Intel Xeon).", "HSE06 single point, 4 runs (166 atoms): 735 to 802 s each on 16 vCPUs (AMD EPYC, Intel Xeon)."]}